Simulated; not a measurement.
{"formula": "Ba2ZnBi2", "space_group": "Ibam", "property": "point defect", "of": {"defect": "interstitial Bi"}, "method": {"name": "r²SCAN+rVV10 supercell at one k-point, searched from several starting structures in PBEsol, corrected for its size, and set against HSE06's band edges", "program": "VASP 6.6.1, with our DFT code for the band edges and the permittivity, and pydefect 0.10.1 for the correction"}, "notes": ["Charges from −1 to −3 were calculated, in a supercell of 50 atoms whose images lie 13.4 Å apart. There, at one mean-value k-point, away from Γ, VASP relaxed eight defect structures with PBEsol, and then, with r²SCAN+rVV10, the best at each charge that the defect held. A relaxation stops, often at its first step in the second functional, once it is predicted to gain under 4 meV more in the first or 8 meV in the second, and that gain is counted. One that runs out of steps may have up to 50 meV left. The size correction (after Kumagai and Oba) uses a static permittivity of 17 to 26 by axis.", "Only its likeliest places were calculated, so a lower one may have been missed. Only the nearest neighbours are listed, so longer bonds may be left out.", "The remaining notes are on the crystal's structure and ground state.", "Without spin–orbit coupling, the gap in r²SCAN+rVV10 of a compound of Pb, Bi or Po can be far wider than the real one, as it is in PbTe and Bi₂Te₃.", "With spin–orbit coupling a gap in r²SCAN+rVV10 is usually too narrow, so it needn't be nearer the real one than the gap without."], "caution": "Some of these results are doubtful; see the notes after them.", "structure": {"cell": {"a": 7.299, "b": 14.372, "c": 7.096}, "sites": [["Ba", "8j", 0.207, 0.3647, 0], ["Zn", "4a", 0, 0, 0.25], ["Bi", "8j", 0.2088, 0.1129, 0]], "relaxed_in": "r²SCAN+rVV10", "starting_structure": "a measured one from the Crystallography Open Database"}, "values": {"host_band_gap_eV": 0.55, "stable_charges": null, "transition_levels": [{"charges": "0/-1", "above_valence_band_eV": null, "below_conduction_band_eV": null}], "formation_energy_with_fermi_level_at_valence_band_top_eV": {"0": 1.96, "-1": 1.97}, "formation_energy_with_fermi_level_in_mid_gap_eV": 1.69, "growth_for_these_energies": {"favours_the_defect": "most", "chemical_potentials_from_elements_at_0_K_eV": {"Bi": -0.14}, "in_equilibrium_with": ["solid Ba₂Bi₃ from the Materials Project", "solid BaZn₁₃ from the Materials Project"]}, "opposite_growth": {"chemical_potentials_from_elements_at_0_K_eV": {"Bi": -0.75}, "in_equilibrium_with": ["solid BaZn₁₃ from the Materials Project", "solid Ba₅Bi₄ (structure by analogy)"], "adds_to_formation_energy_eV": 0.61}}, "ground_state": {"method": "r²SCAN+rVV10", "program": "our DFT code", "energy_above_hull_meV_per_atom": 0, "magnetic_order": "none"}, "notes_on_the_results": {"notes": ["Aligned by the mean electrostatic potential, HSE06's valence-band top lies 0.12 eV below r²SCAN+rVV10's, and its conduction-band bottom 0.16 eV above r²SCAN+rVV10's, whose gap is 0.27 eV with the supercell's settings. Spin–orbit coupling is left out, and may narrow that gap by up to about 1 eV. Unless it is said below, a deep level stays put while those edges move, so its depth changes by that edge's shift.", "The level (0/−1) is shallow: no supercell had that charge, and a hydrogen-like model with a calculated band mass of 0.34 free-electron masses binds it by roughly 0.011 eV.", "At a charge of −1, it has 1 Zn at 2.66 Å, 2 Bi at 3.12 Å and 4 Ba at 3.24 to 3.49 Å.", "From its element at 0 K, whatever else that would form, it costs 0.14 eV less.", "No run was made at a charge of 0, so a deeper state there isn't ruled out. No run was made at a positive charge, since the search stops where PBEsol shows no level of the defect's own for more holes, so such a state isn't ruled out.", "A separate search, for the crystal's doping limits, found this defect lower, with a formation energy at the valence-band top of 1.68 eV at a charge of +2 and 1.57 eV at +1. So which charges are stable isn't settled, nor is any level or energy that this undercuts.", "These numbers aren't settled, and are only for information. The charges that came out stable are 0 and −1. Counted from the valence-band top, the runs put the level (0/−1) at 0.01 eV.", "The remaining notes are on the crystal's structure and ground state.", "Spin–orbit coupling takes the ground state's density of states at the Fermi level from 0.00 to 0.07 per eV per atom."], "on_the_method": {"known_error": "This sort of defect wasn't checked systematically, but donors' levels deeper than 0.1 eV were 0.4 eV from measured ones on average, and anion vacancies' 0.6 eV; formation energies were 0.5 eV off for Schottky and Frenkel pairs, nearly all in halides, and a like calculation of neutral oxygen vacancies was 0.8 eV off."}}, "run_times": {"this_property": ["Our DFT code, r²SCAN single point, 2 runs (10 atoms): 9 s (32 k-points) and 12 s (120 k-points) on 4 vCPUs (AMD EPYC).", "Our DFT code, r²SCAN single point with band energies (10 atoms, 72 k-points, bands at 80 k-points): 10 s on 16 vCPUs (AMD EPYC).", "Our DFT code, r²SCAN single point with band energies (10 atoms, 72 k-points, bands at 22 k-points): 17 s on 4 vCPUs (AMD EPYC).", "Our DFT code, HSE06 single point with band energies (10 atoms, 48 k-points, bands at 2 k-points): 96 s on 16 vCPUs (Intel Xeon).", "Our DFT code, r²SCAN single point with band energies (10 atoms, 48 k-points, bands at 4 k-points): 13 s on 4 vCPUs (Intel Xeon Platinum 8488C).", "Our DFT code, r²SCAN DFPT Γ-point phonons, permittivity and Born charges with their ground state (10 atoms, 120 k-points, 7×7×7 k-mesh for the density and further k-points of its own for the field's response): 11 s on one H100 GPU.", "pydefect, finite-size charge corrections, 9 runs: 2 to 4 s each on 4 vCPUs, summing to 26 s.", "Its runs, timed or not, include those on the perfect crystal, and any on an element, but not those behind its hull of competing phases."]}}